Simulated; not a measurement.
{"formula": "MnCu2Au6", "space_group": "C2/m", "property": "plasma frequency and Fermi velocity", "method": {"name": "r²SCAN", "program": "The DFT code and BoltzTraP2 26.3.1", "known_error": "In our tests on 28 metals, its plasma frequencies missed the measured ones by 13% in the median and were mostly too high, most of all in the magnets Fe and FeSn, at 1.7 and 2.6 times the measured."}, "notes": ["BoltzTraP2 interpolated the bands from 4469 irreducible k-points. The sums over the Fermi surface are at 300 K, without spin–orbit coupling. The plasma frequency is Drude's, unscreened. All electrons are taken to have one mean free path λ, which isn't calculated. Correlations that make electrons heavier are left out.", "These are the figures of the magnetic order that is given, and can change much with that order.", "The remaining notes are on the crystal's structure and ground state.", "r²SCAN can give a metal moments that are too large, or that the real one lacks, and can choose the wrong order."], "structure": {"cell": {"a": 8.735, "b": 4.069, "c": 8.423, "beta": 105.18}, "sites": [["Mn", "2a", 0, 0, 0], ["Cu", "4i", 0.3284, 0, 0.7731], ["Au", "4i", 0.0012, 0, 0.3186], ["Au", "4i", 0.3327, 0, 0.4423], ["Au", "4i", 0.3373, 0, 0.1002]], "relaxed_in": "r²SCAN", "starting_structure": "a calculated one from the Alexandria database"}, "values": {"plasma_frequency_eV": 5.63, "rms_fermi_velocity_1e5_m_per_s": 8.28, "resistivity_times_mean_free_path_1e-16_ohm_m2": 13.6, "lowest_plasma_frequency_eV": 4.53, "highest_plasma_frequency_eV": 6.19, "resistivity_times_mean_free_path_along_best_axis_1e-16_ohm_m2": 11.5, "resistivity_times_mean_free_path_along_worst_axis_1e-16_ohm_m2": 19.3}, "ground_state": {"method": "r²SCAN", "program": "dft", "energy_above_hull_meV_per_atom": 37, "magnetic_order": "antiferromagnetic"}, "notes_on_the_results": {"notes": ["The plasma frequency is 6.19 eV at 6° from the normal to the bc plane, 6.02 along b and 4.53 at 6° from c, with a root mean square of 5.63. On their own k-mesh, these sums have 0.28 states per eV and atom at the Fermi level.", "The resistivity times λ is 11.5 × 10⁻¹⁶ Ω m² at 5° from the normal to the bc plane, 12.1 along b and 19.3 at 5° from c, with a harmonic mean of 13.6."]}, "run_times": {"this_property": ["r²SCAN single point with band energies, 36 runs (18 atoms, 288 k-points, spin-polarised): from 48 s (bands at 192 k-points) to 1.8 min (bands at 263 k-points) on 16 vCPUs (AMD EPYC), summing to 49 min.", "BoltzTraP2, band interpolation and Boltzmann transport, 4 runs (18 atoms): from 9 s (16 bands, 82 irreducible k-points) to 28 s (20 bands, 1,594 irreducible k-points) on 4 vCPUs (AMD EPYC), summing to 61 s.", "BoltzTraP2, band interpolation and Boltzmann transport (18 atoms, 20 bands, 4,469 irreducible k-points): 65 s on 32 vCPUs (AMD EPYC).", "Together these used 14 vCPU-hours."]}}